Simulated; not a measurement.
{"material": "amorphous AlYO₃ on GaAs", "family": "amorphous insulators on silicon, germanium and other cubic channels", "design": {"channel": "GaAs", "host": "Al", "guest": "Y", "share": 0.5, "nitrogen": 0}, "what": "one periodic stack of amorphous AlYO₃ and GaAs(001), with two interfaces", "formula": "Al28Ga48Y28As40O96", "method": "A stack is periodic, with two abrupt interfaces on GaAs(001), and has no native oxide, interlayer, hydrogen or fixed charge. Both of the channel's faces end in Ga. The insulator has just enough extra anions to take the electrons of the faces' cut bonds. The insulator was melted and quenched between the faces by the learned potential PET-MAD, with every mass set to 25 u, under restraints that keep the channel whole, its back bonds free of anions, the anions apart and the film unpolarised. Then r²SCAN relaxed it for up to about eight steps at one k-point, with the channel's inner planes held, and lined up the two sides by the potentials at their atoms. The insulator's edges are medians over 6 cells of the glass alone, which PET-MAD quenched and r²SCAN relaxed. They are from PBE0 with 1/ε∞ of exact exchange, in one snapshot of PET-MAD's zero-point and 300 K vibrations. The channel's edges are HSE06's at r²SCAN's lattice, with the valence edge raised as spin–orbit coupling raises r²SCAN's. The code is our DFT code, but for the channel's lattice and spin–orbit shift and the glass's ε∞, which are VASP's.", "check_against_measurements": {"summary": "This method failed its check, against internal photoemission from one group on 12 channels and photoemission from seven groups on silicon. Between channels, a change in the insulator's conduction edge over the channel's valence edge was 0.68 eV off (root mean square), where 0.5 was allowed and predicting no change gives 0.70. A change of insulator was 0.69 eV off for electrons, against 0.64, and 0.87 for holes, against 0.92. Without silica, both were about twice as far off as predicting no change. Against internal photoemission, the conduction edges of insulators other than silica lay 0.5 eV too low on silicon, on average, and 0.5 eV too high on germanium. Barriers for holes were 0.7 eV too high on average, and Al₂O₃'s and HfO₂'s on silicon 0.9 to 2.3 eV too high. Nine of the alloy channels weren't compared, SiGe among them. The channel's gap, which the barrier for electrons subtracts, is unchecked, as are the density, the permittivity and the bonds.", "properties": {}}, "caveats": ["The potential feels no long-range field, and it sets where the ions near the interface end up, and so the interface's dipole. Melting eight pairs again in r²SCAN moved their mean barriers by up to 0.7 eV, and the standard errors leave that out.", "A stack has a gap if r²SCAN gives it over 0.3 eV at its one k-point. The others are averaged in, and the mean is unsound if they are the majority.", "By our own rule, a cell is partly crystallised if its cations' strongest Bragg peak is over half a perfect crystal's. Glassy ones have 0.15 to 0.4 of it, and some lie between.", "The hybrid's gaps of these glasses can miss those of real films by about 2 eV either way. Silica's is 9.9 eV against a measured 8.9 (Afanas'ev and Stesmans, 2000)."], "against_photoemission": "This very pair wasn't compared. In the check's Al₂O₃ on GaAs, the insulator's conduction edge over the channel's valence edge is 0.12 eV below one group's measured value, and the barrier for holes is 1.19 eV above what follows from that group's gap of the insulator. In the check's AlLaO₃ on GaAs, the insulator's conduction edge over the channel's valence edge is 0.48 eV above one group's measured value, and the barrier for holes is 0.13 eV below what follows from that group's gap of the insulator. This design may miss by another amount.", "this_stack": {"electron_barrier_ev": 2.019, "hole_barrier_ev": 3.167, "r2scan_gap_at_one_k_point_ev": 1.62}, "mean_of_all_stacks": {"electron_barrier_ev": 2.01, "hole_barrier_ev": 3.177, "percent_with_a_gap": 100.0}, "partly_crystallised": false, "strongest_bragg_peak_of_the_cations": 0.128, "mean_atom_of_the_channel_faces": {"bonds_to_insulator_anions": 2.0, "bonds_to_insulator_cations": 0.125, "bonds_along_the_face": 0.0, "share_with_under_four_bonds": 0.0}, "largest_force_left_ev_angstrom": 0.506, "quench_ps": 13.8, "structure_from_learned_potential": {"lattice_angstrom": [[11.336, 0.0, 0.0], [0.0, 11.336, 0.0], [0.0, 0.0, 32.155]], "sites_fractional": [["Ga", 0.056, 0.0543, 0.4445], ["Ga", 0.2591, 0.2556, 0.4292], ["Ga", 0.9736, 0.4892, 0.4427], ["Ga", 0.2727, 0.779, 0.4365], ["Ga", 0.482, 0.001, 0.4396], ["Ga", 0.7647, 0.2701, 0.4387], ["Ga", 0.4628, 0.4578, 0.4516], ["Ga", 0.7565, 0.743, 0.4471], ["As", 0.1197, 0.386, 0.3964], ["As", 0.3843, 0.1288, 0.3899], ["As", 0.1227, 0.8853, 0.3976], ["As", 0.3796, 0.6194, 0.4019], ["As", 0.6163, 0.3797, 0.4007], ["As", 0.887, 0.1297, 0.4], ["As", 0.6295, 0.8761, 0.4033], ["As", 0.8762, 0.631, 0.3967], ["Ga", 0.0023, 0.254, 0.3525], ["Ga", 0.2511, 0.0007, 0.3512], ["Ga", 0.0009, 0.7526, 0.3528], ["Ga", 0.2508, 0.5056, 0.3536], ["Ga", 0.508, 0.257, 0.3508], ["Ga", 0.7542, 0.9995, 0.356], ["Ga", 0.5051, 0.7502, 0.3558], ["Ga", 0.7487, 0.5047, 0.3544], ["As", 0.125, 0.125, 0.3085], ["As", 0.375, 0.375, 0.3085], ["As", 0.125, 0.625, 0.3085], ["As", 0.375, 0.875, 0.3085], ["As", 0.625, 0.125, 0.3085], ["As", 0.875, 0.375, 0.3085], ["As", 0.625, 0.625, 0.3085], ["As", 0.875, 0.875, 0.3085], ["Ga", 0.0, 0.0, 0.2644], ["Ga", 0.25, 0.25, 0.2644], ["Ga", 0.0, 0.5, 0.2644], ["Ga", 0.25, 0.75, 0.2644], ["Ga", 0.5, 0.0, 0.2644], ["Ga", 0.75, 0.25, 0.2644], ["Ga", 0.5, 0.5, 0.2644], ["Ga", 0.75, 0.75, 0.2644], ["As", 0.125, 0.375, 0.2203], ["As", 0.375, 0.125, 0.2203], ["As", 0.125, 0.875, 0.2203], ["As", 0.375, 0.625, 0.2203], ["As", 0.625, 0.375, 0.2203], ["As", 0.875, 0.125, 0.2203], ["As", 0.625, 0.875, 0.2203], ["As", 0.875, 0.625, 0.2203], ["Ga", 0.0, 0.25, 0.1763], ["Ga", 0.25, 0.0, 0.1763], ["Ga", 0.0, 0.75, 0.1763], ["Ga", 0.25, 0.5, 0.1763], ["Ga", 0.5, 0.25, 0.1763], ["Ga", 0.75, 0.0, 0.1763], ["Ga", 0.5, 0.75, 0.1763], ["Ga", 0.75, 0.5, 0.1763], ["As", 0.125, 0.125, 0.1322], ["As", 0.375, 0.375, 0.1322], ["As", 0.125, 0.625, 0.1322], ["As", 0.375, 0.875, 0.1322], ["As", 0.625, 0.125, 0.1322], ["As", 0.875, 0.375, 0.1322], ["As", 0.625, 0.625, 0.1322], ["As", 0.875, 0.875, 0.1322], ["Ga", 0.99, 0.0118, 0.0895], ["Ga", 0.2493, 0.2507, 0.0895], ["Ga", 0.0006, 0.4993, 0.0891], ["Ga", 0.2529, 0.7459, 0.0896], ["Ga", 0.5032, 0.9999, 0.0888], ["Ga", 0.7471, 0.254, 0.0834], ["Ga", 0.5042, 0.5015, 0.0851], ["Ga", 0.7481, 0.7482, 0.0873], ["As", 0.1273, 0.3763, 0.0452], ["As", 0.3888, 0.1417, 0.0462], ["As", 0.1303, 0.8878, 0.0545], ["As", 0.3725, 0.6266, 0.0407], ["As", 0.6322, 0.3912, 0.0352], ["As", 0.8715, 0.1239, 0.0379], ["As", 0.6213, 0.8748, 0.0432], ["As", 0.8836, 0.6254, 0.0445], ["Ga", 0.9946, 0.2698, 0.9997], ["Ga", 0.2587, 0.0118, 0.0126], ["Ga", 0.9981, 0.7796, 0.0111], ["Ga", 0.2592, 0.4859, 0.9992], ["Ga", 0.4842, 0.2777, 0.9954], ["Ga", 0.7623, 0.9692, 0.9954], ["Ga", 0.4736, 0.7757, 0.9984], ["Ga", 0.7842, 0.5109, 0.9897], ["O", 0.2354, 0.7425, 0.833], ["Al", 0.5619, 0.2358, 0.9001], ["Y", 0.6221, 0.0991, 0.7803], ["O", 0.1254, 0.2197, 0.6971], ["O", 0.1598, 0.8861, 0.5586], ["O", 0.4393, 0.8211, 0.538], ["Y", 0.205, 0.6465, 0.8963], ["Al", 0.1165, 0.0002, 0.7869], ["O", 0.8251, 0.7608, 0.6398], ["O", 0.2241, 0.8434, 0.9048], ["O", 0.5075, 0.5022, 0.5983], ["O", 0.4405, 0.8715, 0.8643], ["O", 0.4337, 0.4535, 0.7826], ["Y", 0.6723, 0.9127, 0.666], ["Y", 0.1189, 0.0729, 0.8997], ["Al", 0.7485, 0.3324, 0.7575], ["Al", 0.1467, 0.0607, 0.6943], ["Y", 0.5781, 0.7809, 0.835], ["Y", 0.3787, 0.6081, 0.7429], ["O", 0.6979, 0.019, 0.7214], ["O", 0.5481, 0.746, 0.6281], ["O", 0.7567, 0.6187, 0.9475], ["O", 0.8469, 0.8286, 0.4842], ["O", 0.2343, 0.4894, 0.544], ["Y", 0.9604, 0.8975, 0.6341], ["Al", 0.9187, 0.3175, 0.9244], ["O", 0.4267, 0.2871, 0.8777], ["Y", 0.4994, 0.9747, 0.9222], ["Y", 0.6429, 0.3498, 0.6029], ["O", 0.5384, 0.9767, 0.6179], ["O", 0.3274, 0.6862, 0.6803], ["O", 0.7909, 0.4702, 0.7393], ["O", 0.1957, 0.4605, 0.658], ["O", 0.9738, 0.4526, 0.5726], ["Y", 0.8759, 0.3129, 0.5278], ["O", 0.5879, 0.6195, 0.8734], ["O", 0.964, 0.6333, 0.732], ["Al", 0.3573, 0.1565, 0.8582], ["O", 0.0169, 0.5761, 0.4891], ["Y", 0.2659, 0.3699, 0.9136], ["O", 0.4918, 0.0704, 0.4927], ["Y", 0.033, 0.37, 0.6301], ["Y", 0.2315, 0.2893, 0.5255], ["O", 0.7853, 0.322, 0.8128], ["O", 0.0476, 0.2457, 0.9422], ["Y", 0.3538, 0.6396, 0.5283], ["O", 0.0561, 0.6624, 0.5621], ["O", 0.6979, 0.9804, 0.5264], ["Y", 0.8759, 0.0, 0.744], ["O", 0.8772, 0.8569, 0.9833], ["O", 0.0112, 0.9799, 0.4942], ["O", 0.9593, 0.5407, 0.6521], ["Y", 0.3148, 0.285, 0.6665], ["O", 0.012, 0.9852, 0.6941], ["O", 0.3345, 0.0568, 0.899], ["Y", 0.1154, 0.6275, 0.6869], ["Y", 0.8006, 0.6233, 0.6918], ["O", 0.2462, 0.0445, 0.6523], ["O", 0.6021, 0.2933, 0.7531], ["Al", 0.8793, 0.1223, 0.5999], ["Y", 0.8733, 0.6075, 0.594], ["O", 0.1873, 0.5187, 0.9498], ["Y", 0.9112, 0.7859, 0.9189], ["O", 0.4848, 0.2445, 0.6345], ["O", 0.59, 0.0997, 0.8746], ["Al", 0.2865, 0.8771, 0.8557], ["Al", 0.4678, 0.3591, 0.7408], ["O", 0.3471, 0.3467, 0.4683], ["O", 0.1783, 0.1501, 0.4632], ["O", 0.7093, 0.7746, 0.7176], ["O", 0.7052, 0.6181, 0.4756], ["O", 0.5162, 0.7091, 0.7733], ["O", 0.0362, 0.07, 0.6062], ["O", 0.3568, 0.9076, 0.4557], ["O", 0.8682, 0.3787, 0.4625], ["O", 0.8125, 0.2239, 0.9012], ["Al", 0.9298, 0.505, 0.7616], ["O", 0.9914, 0.229, 0.8437], ["Al", 0.891, 0.1949, 0.8031], ["O", 0.723, 0.4356, 0.5467], ["O", 0.3583, 0.3675, 0.9762], ["O", 0.0096, 0.3757, 0.7628], ["O", 0.0187, 0.885, 0.7787], ["O", 0.944, 0.566, 0.8108], ["Al", 0.4931, 0.1202, 0.6015], ["O", 0.1944, 0.6317, 0.7499], ["O", 0.5373, 0.7695, 0.9461], ["O", 0.1197, 0.4423, 0.8589], ["Al", 0.3104, 0.1569, 0.7679], ["O", 0.111, 0.7748, 0.6399], ["O", 0.7267, 0.8095, 0.8882], ["O", 0.2006, 0.2654, 0.6073], ["O", 0.596, 0.1828, 0.5654], ["O", 0.1691, 0.1079, 0.5443], ["O", 0.3577, 0.0827, 0.579], ["Y", 0.3533, 0.5509, 0.6349], ["O", 0.3458, 0.8828, 0.9822], ["Al", 0.6248, 0.1177, 0.5161], ["O", 0.7175, 0.5315, 0.6347], ["O", 0.3444, 0.5193, 0.8842], ["Y", 0.7799, 0.0346, 0.8849], ["Al", 0.0811, 0.2513, 0.7481], ["Y", 0.032, 0.7704, 0.5041], ["Al", 0.7746, 0.3414, 0.8659], ["Al", 0.0797, 0.5042, 0.534], ["O", 0.1619, 0.0145, 0.9655], ["O", 0.1941, 0.9921, 0.8338], ["Al", 0.123, 0.3035, 0.8327], ["O", 0.9319, 0.8881, 0.5599], ["O", 0.6731, 0.6632, 0.5616], ["O", 0.6329, 0.3654, 0.8822], ["O", 0.8038, 0.019, 0.6295], ["O", 0.2148, 0.2258, 0.8675], ["Y", 0.321, 0.9666, 0.5209], ["O", 0.5007, 0.525, 0.5037], ["Al", 0.6484, 0.692, 0.9175], ["O", 0.8968, 0.1084, 0.5444], ["O", 0.9575, 0.9618, 0.898], ["O", 0.5297, 0.1914, 0.9507], ["O", 0.0162, 0.6594, 0.8811], ["Al", 0.6081, 0.6151, 0.6095], ["Y", 0.0793, 0.7099, 0.7942], ["O", 0.882, 0.3805, 0.9737], ["Al", 0.9846, 0.5209, 0.86], ["O", 0.09, 0.7593, 0.963], ["O", 0.2206, 0.0396, 0.7456], ["O", 0.8858, 0.4329, 0.8878], ["O", 0.6122, 0.9136, 0.7886], ["O", 0.2244, 0.7376, 0.4903], ["O", 0.0657, 0.3518, 0.5128], ["Al", 0.652, 0.5528, 0.5191], ["O", 0.4109, 0.1281, 0.8072], ["O", 0.3807, 0.2323, 0.7284], ["Al", 0.2019, 0.8655, 0.9566], ["O", 0.8004, 0.0686, 0.8143], ["Al", 0.1586, 0.7541, 0.5887], ["O", 0.0184, 0.1207, 0.7731], ["Al", 0.0458, 0.013, 0.5497], ["Y", 0.3862, 0.8538, 0.6512], ["Y", 0.6008, 0.852, 0.5652], ["O", 0.8501, 0.2715, 0.6082], ["Al", 0.5827, 0.8257, 0.7443], ["O", 0.1991, 0.2587, 0.7854], ["Al", 0.2071, 0.1092, 0.6002], ["Y", 0.4901, 0.4676, 0.849], ["O", 0.4939, 0.8811, 0.7034], ["O", 0.6926, 0.9981, 0.9461], ["Al", 0.8504, 0.9579, 0.5175], ["O", 0.7226, 0.21, 0.4901], ["O", 0.3005, 0.6963, 0.593], ["O", 0.8286, 0.2028, 0.7497], ["O", 0.4238, 0.4477, 0.6968]]}, "structure_after_r2scan": {"lattice_angstrom": [[11.336, 0.0, 0.0], [0.0, 11.336, 0.0], [0.0, 0.0, 32.155]], "sites_fractional": [["Ga", 0.0569, 0.0448, 0.4456], ["Ga", 0.2568, 0.2503, 0.4279], ["Ga", 0.9688, 0.4802, 0.4435], ["Ga", 0.2711, 0.7702, 0.4387], ["Ga", 0.4769, 0.9945, 0.4413], ["Ga", 0.7596, 0.2612, 0.4391], ["Ga", 0.4588, 0.4516, 0.4512], ["Ga", 0.7556, 0.7359, 0.4469], ["As", 0.1169, 0.3823, 0.3964], ["As", 0.3836, 0.1225, 0.39], ["As", 0.1233, 0.8792, 0.3982], ["As", 0.378, 0.6149, 0.402], ["As", 0.6142, 0.3753, 0.4008], ["As", 0.8861, 0.1235, 0.4008], ["As", 0.6268, 0.8724, 0.4041], ["As", 0.8756, 0.6256, 0.3965], ["Ga", 0.9991, 0.2504, 0.353], ["Ga", 0.2488, 0.9968, 0.3516], ["Ga", 0.9995, 0.7504, 0.3532], ["Ga", 0.2485, 0.5033, 0.3539], ["Ga", 0.5057, 0.254, 0.3511], ["Ga", 0.7521, 0.9969, 0.3567], ["Ga", 0.5031, 0.7484, 0.3564], ["Ga", 0.7464, 0.5012, 0.3547], ["As", 0.125, 0.125, 0.3085], ["As", 0.375, 0.375, 0.3085], ["As", 0.125, 0.625, 0.3085], ["As", 0.375, 0.875, 0.3085], ["As", 0.625, 0.125, 0.3085], ["As", 0.875, 0.375, 0.3085], ["As", 0.625, 0.625, 0.3085], ["As", 0.875, 0.875, 0.3085], ["Ga", 0.0, 0.0, 0.2644], ["Ga", 0.25, 0.25, 0.2644], ["Ga", 0.0, 0.5, 0.2644], ["Ga", 0.25, 0.75, 0.2644], ["Ga", 0.5, 0.0, 0.2644], ["Ga", 0.75, 0.25, 0.2644], ["Ga", 0.5, 0.5, 0.2644], ["Ga", 0.75, 0.75, 0.2644], ["As", 0.125, 0.375, 0.2203], ["As", 0.375, 0.125, 0.2203], ["As", 0.125, 0.875, 0.2203], ["As", 0.375, 0.625, 0.2203], ["As", 0.625, 0.375, 0.2203], ["As", 0.875, 0.125, 0.2203], ["As", 0.625, 0.875, 0.2203], ["As", 0.875, 0.625, 0.2203], ["Ga", 0.0, 0.25, 0.1763], ["Ga", 0.25, 0.0, 0.1763], ["Ga", 0.0, 0.75, 0.1763], ["Ga", 0.25, 0.5, 0.1763], ["Ga", 0.5, 0.25, 0.1763], ["Ga", 0.75, 0.0, 0.1763], ["Ga", 0.5, 0.75, 0.1763], ["Ga", 0.75, 0.5, 0.1763], ["As", 0.125, 0.125, 0.1322], ["As", 0.375, 0.375, 0.1322], ["As", 0.125, 0.625, 0.1322], ["As", 0.375, 0.875, 0.1322], ["As", 0.625, 0.125, 0.1322], ["As", 0.875, 0.375, 0.1322], ["As", 0.625, 0.625, 0.1322], ["As", 0.875, 0.875, 0.1322], ["Ga", 0.9906, 0.0103, 0.0891], ["Ga", 0.2493, 0.2495, 0.0894], ["Ga", 0.0003, 0.4987, 0.0889], ["Ga", 0.2544, 0.7433, 0.0897], ["Ga", 0.5035, 0.9984, 0.0887], ["Ga", 0.7482, 0.2516, 0.083], ["Ga", 0.5055, 0.498, 0.0847], ["Ga", 0.7489, 0.7465, 0.0873], ["As", 0.1243, 0.3718, 0.0449], ["As", 0.3847, 0.135, 0.0456], ["As", 0.1271, 0.8803, 0.0538], ["As", 0.3711, 0.6202, 0.0402], ["As", 0.63, 0.3842, 0.0338], ["As", 0.8696, 0.1184, 0.0366], ["As", 0.6194, 0.8703, 0.0429], ["As", 0.8803, 0.6212, 0.0434], ["Ga", 0.9922, 0.2656, 0.9989], ["Ga", 0.2569, 0.001, 0.0121], ["Ga", 0.9942, 0.7742, 0.0096], ["Ga", 0.2579, 0.4767, 0.999], ["Ga", 0.4803, 0.266, 0.9944], ["Ga", 0.7582, 0.9612, 0.994], ["Ga", 0.4738, 0.7678, 0.9983], ["Ga", 0.7812, 0.5046, 0.9886], ["O", 0.2389, 0.7226, 0.8326], ["Al", 0.5521, 0.2221, 0.8992], ["Y", 0.6105, 0.1001, 0.7904], ["O", 0.1002, 0.205, 0.6951], ["O", 0.1527, 0.8703, 0.5616], ["O", 0.4448, 0.8106, 0.5434], ["Y", 0.1967, 0.6274, 0.8958], ["Al", 0.1072, 0.982, 0.7884], ["O", 0.8176, 0.7396, 0.6339], ["O", 0.2295, 0.8237, 0.9049], ["O", 0.4976, 0.4873, 0.5968], ["O", 0.4376, 0.8665, 0.8614], ["O", 0.439, 0.4423, 0.7841], ["Y", 0.6636, 0.9736, 0.6754], ["Y", 0.1153, 0.056, 0.9014], ["Al", 0.7425, 0.3314, 0.7578], ["Al", 0.1238, 0.0473, 0.6962], ["Y", 0.575, 0.7709, 0.8334], ["Y", 0.3727, 0.5988, 0.7461], ["O", 0.7146, 0.0601, 0.7313], ["O", 0.527, 0.7188, 0.6302], ["O", 0.7571, 0.6128, 0.9455], ["O", 0.8474, 0.8239, 0.4823], ["O", 0.2316, 0.4749, 0.5406], ["Y", 0.9489, 0.8797, 0.635], ["Al", 0.9108, 0.3075, 0.9239], ["O", 0.4163, 0.2734, 0.8774], ["Y", 0.4899, 0.963, 0.9221], ["Y", 0.6371, 0.3381, 0.6029], ["O", 0.5371, 0.9708, 0.6217], ["O", 0.3247, 0.687, 0.6857], ["O", 0.7741, 0.4738, 0.7404], ["O", 0.198, 0.4519, 0.6553], ["O", 0.9758, 0.4333, 0.5738], ["Y", 0.873, 0.3018, 0.528], ["O", 0.5826, 0.6117, 0.8726], ["O", 0.9438, 0.646, 0.7314], ["Al", 0.3422, 0.1458, 0.8576], ["O", 0.0142, 0.5666, 0.4894], ["Y", 0.2563, 0.3544, 0.9146], ["O", 0.4858, 0.0608, 0.4943], ["Y", 0.0276, 0.356, 0.6337], ["Y", 0.2236, 0.2745, 0.5229], ["O", 0.7437, 0.281, 0.8119], ["O", 0.0436, 0.2383, 0.941], ["Y", 0.3531, 0.6248, 0.5321], ["O", 0.0503, 0.6456, 0.5625], ["O", 0.6937, 0.9685, 0.5281], ["Y", 0.8621, 0.9435, 0.7522], ["O", 0.8745, 0.8512, 0.9808], ["O", 0.0146, 0.9678, 0.4947], ["O", 0.9443, 0.5268, 0.6529], ["Y", 0.3046, 0.2796, 0.6656], ["O", 0.9919, 0.9625, 0.6973], ["O", 0.3274, 0.0502, 0.8998], ["Y", 0.1029, 0.6024, 0.6901], ["Y", 0.7883, 0.6289, 0.6884], ["O", 0.2289, 0.0258, 0.6552], ["O", 0.6013, 0.2793, 0.7471], ["Al", 0.8757, 0.1106, 0.5992], ["Y", 0.8655, 0.5844, 0.5931], ["O", 0.1814, 0.5058, 0.9499], ["Y", 0.908, 0.7701, 0.9177], ["O", 0.4787, 0.2313, 0.6361], ["O", 0.5849, 0.0907, 0.8709], ["Al", 0.2829, 0.8588, 0.8548], ["Al", 0.4652, 0.35, 0.7406], ["O", 0.345, 0.3393, 0.4667], ["O", 0.1749, 0.1476, 0.4627], ["O", 0.7242, 0.8104, 0.7169], ["O", 0.71, 0.6094, 0.476], ["O", 0.5234, 0.7026, 0.7695], ["O", 0.028, 0.0542, 0.6068], ["O", 0.3544, 0.8991, 0.4572], ["O", 0.8616, 0.3706, 0.4625], ["O", 0.8103, 0.2064, 0.9016], ["Al", 0.9232, 0.5025, 0.753], ["O", 0.9673, 0.246, 0.8397], ["Al", 0.8861, 0.1738, 0.8014], ["O", 0.7231, 0.4294, 0.5475], ["O", 0.3554, 0.3579, 0.9755], ["O", 0.0332, 0.4205, 0.7288], ["O", 0.0191, 0.8571, 0.7833], ["O", 0.9475, 0.5244, 0.8058], ["Al", 0.4846, 0.1092, 0.6022], ["O", 0.1879, 0.6142, 0.7517], ["O", 0.5347, 0.7609, 0.9453], ["O", 0.1137, 0.4318, 0.8611], ["Al", 0.2812, 0.1612, 0.7667], ["O", 0.094, 0.7516, 0.6418], ["O", 0.7233, 0.8, 0.8863], ["O", 0.1919, 0.2479, 0.6098], ["O", 0.5867, 0.1709, 0.566], ["O", 0.167, 0.0934, 0.5457], ["O", 0.3501, 0.0581, 0.5838], ["Y", 0.3599, 0.553, 0.6399], ["O", 0.3454, 0.8737, 0.9815], ["Al", 0.6204, 0.1052, 0.517], ["O", 0.7055, 0.5162, 0.6354], ["O", 0.3378, 0.5033, 0.8851], ["Y", 0.7747, 0.0174, 0.8853], ["Al", 0.0404, 0.2708, 0.7405], ["Y", 0.0293, 0.7592, 0.5057], ["Al", 0.7677, 0.3169, 0.8644], ["Al", 0.0767, 0.4917, 0.5344], ["O", 0.1592, 0.9984, 0.9646], ["O", 0.1888, 0.9744, 0.8352], ["Al", 0.1096, 0.2962, 0.8326], ["O", 0.926, 0.8765, 0.5595], ["O", 0.6658, 0.6517, 0.562], ["O", 0.628, 0.3495, 0.8835], ["O", 0.7961, 0.0092, 0.6284], ["O", 0.1986, 0.2112, 0.8654], ["Y", 0.3193, 0.9446, 0.5243], ["O", 0.5002, 0.518, 0.5027], ["Al", 0.645, 0.6839, 0.9165], ["O", 0.8938, 0.0975, 0.5436], ["O", 0.9539, 0.9469, 0.8963], ["O", 0.5209, 0.1758, 0.9496], ["O", 0.0071, 0.6461, 0.8748], ["Al", 0.5993, 0.5988, 0.6086], ["Y", 0.0763, 0.6846, 0.7973], ["O", 0.879, 0.374, 0.9728], ["Al", 0.9739, 0.5015, 0.8581], ["O", 0.0845, 0.7475, 0.9608], ["O", 0.2042, 0.0329, 0.7469], ["O", 0.8712, 0.4199, 0.8864], ["O", 0.6176, 0.9086, 0.7881], ["O", 0.2265, 0.7319, 0.4933], ["O", 0.0587, 0.3408, 0.5109], ["Al", 0.6506, 0.5448, 0.5187], ["O", 0.3862, 0.1301, 0.8056], ["O", 0.3621, 0.2348, 0.7293], ["Al", 0.2017, 0.8495, 0.9563], ["O", 0.7941, 0.0527, 0.815], ["Al", 0.1485, 0.7365, 0.5915], ["O", 0.9966, 0.0855, 0.7767], ["Al", 0.043, 0.9981, 0.5507], ["Y", 0.3854, 0.848, 0.6533], ["Y", 0.6072, 0.842, 0.5718], ["O", 0.8409, 0.2585, 0.6078], ["Al", 0.584, 0.8245, 0.7434], ["O", 0.1587, 0.2613, 0.7812], ["Al", 0.1987, 0.0921, 0.6027], ["Y", 0.4865, 0.4546, 0.851], ["O", 0.4987, 0.893, 0.7049], ["O", 0.6835, 0.987, 0.945], ["Al", 0.8463, 0.9479, 0.5176], ["O", 0.7166, 0.1988, 0.4902], ["O", 0.2913, 0.6826, 0.5952], ["O", 0.884, 0.2605, 0.7532], ["O", 0.4224, 0.446, 0.6987]]}, "definitions": "The barrier for holes is the channel's valence edge less the insulator's, and that for electrons is the insulator's conduction edge less the channel's. By our own rule, the glass's valence edge passes over one filled level for every 20 anions, which in oxides usually puts it 0.2 to 0.7 eV under the highest, and with nitrogen can put it further. Its conduction edge passes over up to as many empty levels that are spread over fewer than ten atoms.", "run_times": ["r²SCAN and HSE06 on the channel's crystal in our DFT code (8 atoms): 46 s on 16 vCPUs (Intel Xeon).", "melt, quench and vibrations of the glass with PET-MAD, 6 runs (110 atoms): 1,494 to 2,301 s each on 4 vCPUs (AMD EPYC).", "r²SCAN relaxation of the glass in our DFT code, 6 runs (110 atoms): 90 to 662 s each on 16 vCPUs (AMD EPYC, Intel Xeon).", "levels of the glass in our DFT code, once with HSE06 and twice with dielectric-dependent PBE0, 6 runs (110 atoms): 173 to 328 s each on 16 vCPUs (AMD EPYC, Intel Xeon).", "melt and quench of the insulator on the channel with PET-MAD, 10 runs (240 atoms): 968 to 1,513 s each on 16 vCPUs (AMD EPYC, Intel Xeon).", "r²SCAN relaxation of the stack in our DFT code, 10 runs (240 atoms): 226 to 551 s each on 16 vCPUs (Intel Xeon)."]}